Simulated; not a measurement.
{"formula": "RbCd2F6", "space_group": "P-31m", "property": "plasma frequency and Fermi velocity", "method": {"name": "r²SCAN", "program": "The DFT code and BoltzTraP2 26.3.1", "known_error": "In our tests on 28 metals, its plasma frequencies missed the measured ones by 13% in the median and were mostly too high, most of all in the magnets Fe and FeSn, at 1.7 and 2.6 times the measured."}, "notes": ["BoltzTraP2 interpolated the bands from 417 irreducible k-points. The sums over the Fermi surface are at 300 K, without spin–orbit coupling. The plasma frequency is Drude's, unscreened. All electrons are taken to have one mean free path λ, which isn't calculated. Correlations that make electrons heavier are left out.", "These are the figures of the magnetic order that is given, and can change much with that order.", "The remaining notes are on the crystal's structure and ground state.", "r²SCAN can give a metal moments that are too large, or that the real one lacks, and can choose the wrong order."], "caution": "Some of these results are doubtful; see the notes after them.", "structure": {"cell": {"a": 5.887, "c": 5.829}, "sites": [["Rb", "1a", 0, 0, 0], ["Cd", "2d", "1/3", "2/3", 0.5], ["F", "6k", 0.381, 0, 0.2996]], "relaxed_in": "r²SCAN", "starting_structure": "a calculated one from the Alexandria database"}, "values": {"plasma_frequency_eV": 0.36, "rms_fermi_velocity_1e5_m_per_s": 0.47, "resistivity_times_mean_free_path_1e-16_ohm_m2": 196, "lowest_plasma_frequency_eV": 0.09, "highest_plasma_frequency_eV": 0.44, "resistivity_times_mean_free_path_along_best_axis_1e-16_ohm_m2": 135, "resistivity_times_mean_free_path_along_worst_axis_1e-16_ohm_m2": null, "spin_polarisation_of_current_percent": -100}, "ground_state": {"method": "r²SCAN", "program": "dft", "energy_above_hull_meV_per_atom": 92, "magnetic_order": "ferromagnetic", "kind_of_order_is_decided_in_this_method": false}, "notes_on_the_results": {"notes": ["The plasma frequency is 0.44 eV in the ab plane and 0.09 along c, with a root mean square of 0.36.", "The resistivity times λ is 135 × 10⁻¹⁶ Ω m² in the ab plane and 1900 along c, with a harmonic mean of 196. A product of over 999 isn't given as a value, since it is only rough, and the k-mesh's noise can make it far too low.", "The mean plasma frequency is 0.00 eV for the majority spin and 0.36 eV for the minority spin, which add in squares. In these sums the two spins have 0.00 and 0.44 states per eV and atom. With one relaxation time, the current's spin polarisation is 100%, in favour of the minority spin.", "A plasma frequency under 0.2 eV may be mostly the k-mesh's noise.", "The remaining notes are on the crystal's structure and ground state.", "The magnetic order is undecided, since a rougher run with opposed spins, which are slight within the atomic spheres, ended near or below parallel spins and wasn't followed up.", "The crystal's carriers and moments are those of holes in its anions' p bands. A functional without exact exchange spreads such holes too far, and so can a hybrid on the same symmetric structure. A real crystal would probably trap them, on single anions or in bonds between two, and not be a magnetic metal."]}, "run_times": {"this_property": ["r²SCAN single point with band energies, 5 runs (9 atoms, 9×9×9 k-mesh, spin-polarised): from 10 s (bands at 65 k-points) to 45 s (bands at 320 k-points) on 16 vCPUs (Intel Xeon), summing to 2.2 min.", "BoltzTraP2, band interpolation and Boltzmann transport, 3 runs (9 atoms, 6 bands): from 3 s (65 irreducible k-points) to 4 s (417 irreducible k-points) on 4 vCPUs (Intel Xeon), summing to 10 s.", "Together these used 37 vCPU-minutes."]}}